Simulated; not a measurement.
{"film": "amorphous SiOₓ with x = 1.75", "guest": "Ti", "charge": "0", "method": "Plane-wave PAW DFT in our DFT code, at Γ, in fixed periodic cells with one added atom of the guest. Many starts were proposed by a learned potential, and r²SCAN found every structure here, with a cutoff of 330 eV, coarse grids and a held total spin. Energies are single points at those structures, with a free spin and the program's search for lower electronic states, in r²SCAN, r²SCAN+rVV10 and PBEsol at 570 eV, and in HSE06 and DD-PBE0 at 510 eV. (The cutoffs are smooth, and the program's warnings quote their upper ends, 10% higher.) Another method may prefer another site, spin or path than r²SCAN's. DD-PBE0 is PBE0 with 1/ε∞ of exact exchange, here 0.43. A full shell with a wide gap was tested for a magnetic state only in r²SCAN. There is no spin–orbit coupling, and no thermal or zero-point term. A cell's highest filled and lowest empty Kohn–Sham levels are given where they lie at the guest, shifted for its images, which can put them outside the gap.", "cells": "The film is modelled by 5 periodic cells, with no surface, which were chosen from 12 for a low energy and a wide gap. Each was built from chosen groups, with no dangling bond, by Wooten, Winer and Weaire's bond switching on our own rough springs, at a chosen 2.2 g/cm³, so its chemistry is assumed, and a deposited film has more defects. The learned potential PET-MAD-S 1.6 then relaxed each, with or without a brief anneal, and kept whichever of 30 or more local disturbances lowered it, and r²SCAN+rVV10 relaxed it to zero stress. This record uses 2 of them.", "check_against_measurements": "This film and charge haven't been checked. In the method's main check, which it missed, singly charged ions' barriers in SiO₂ and As₂Se₃ were about a quarter too low. Six looser comparisons were from 56% too low to 31% too high, and four disputed or doubtful measurements were missed by factors of 2 to 9.", "known_errors": "Cells' barriers scatter by a median 21% of their mean. A missed chain leaves a barrier too high, and a missed site too low. Searched twice as hard from another seed, 11 barriers under 2.8 eV moved by a mean of 7% (37% at worst). Higher ones are usually too high: 11 moved by a mean of 12% (39% at worst), mostly downwards. The RPA, at r²SCAN's structures, differed from 113 full shells' barriers by a mean of 4%, and VASP's r²SCAN from 14 barriers by 1%. In cells four times as large, 9 barriers at charge +1 moved by a mean of 1.4%, and 3 other saddles weren't found again. Real films have rarer and deeper traps, and other defects, than a few small cells do.", "film_alone": {"atoms_in_a_cell": {"Si": 40, "O": 70}, "density_g_per_cm3": 2.28, "r²SCAN_permittivity_at_Γ_as_a_median_of_three_cells": {"static": 4.16, "optical": 2.35}, "gap_at_Γ_eV": {"r²SCAN": 4.88, "r²SCAN+rVV10": 4.83, "PBEsol": 4.38, "HSE06": 5.78, "DD-PBE0": 8.06}}, "definitions": "A cell's barrier is the highest top on the lowest chain of hops found that takes the guest from its lowest site to a site at least 10 Å away, and counts from the lowest site. The search, in r²SCAN, pulled the guest from the low sites in many directions, ran elastic bands between some of them, converged the saddles that mattered, and relaxed to both sides of each. The other methods were run only at the first site and r²SCAN's one or two highest tops, so they can miss their own highest. It's that atom's own barrier, with no field and no other defect. The charge is the whole cell's, and the barrier has no correction for its images. The film's strain energy is that of its atoms as they stand, with the guest taken away, over the untouched film. Its lasting change compares the last site with the first, each emptied and relaxed. Two of the film's atoms count as bonded up to 0.33 Å over their covalent radii's sum, unless both are Si, Ge, B or P and they share two or more N, O or C neighbours. A bond is listed as broken or made only if their distance also changes by over 0.5 Å, and a metal's contacts with metals, Si or Ge aren't listed.", "this_charge's_mean_energy_over_the_stablest_at_mid-gap_eV": {"r²SCAN": 0.0, "HSE06": 0.0}, "mean_barrier_eV": {"r²SCAN": 2.67, "r²SCAN+rVV10": 2.65, "PBEsol": 2.52, "HSE06": 2.82, "DD-PBE0": 2.91}, "methods_spread_percent_of_r²SCAN's": 15, "methods_agree_on_the_cells'_order": true, "rates": {"about": "log₁₀ of the rate a second of such a move, from each method's mean barrier, with an assumed prefactor of 10¹³ a second, no field, and the film and the charge unchanged. An error of 0.2 eV is 1.5 powers of ten at 400 °C.", "100 °C": {"r²SCAN": -23.1, "r²SCAN+rVV10": -22.8, "PBEsol": -21.0, "HSE06": -25.1, "DD-PBE0": -26.3, "r²SCAN's_slowest_and_fastest_cells": [-24.9, -21.2]}, "400 °C": {"r²SCAN": -7.0, "r²SCAN+rVV10": -6.8, "PBEsol": -5.9, "HSE06": -8.1, "DD-PBE0": -8.8, "r²SCAN's_slowest_and_fastest_cells": [-8.0, -5.9]}}, "by_cell": {"cell 1": {"search": "8 paths that a learned potential proposed, 453 pulls (50 of them drawing together atoms of the film that had lost a bond) and 28 bands met 236 sites and 36 converged saddles, in 18,639 force calls, of which the last 7,602 gained little or nothing.", "barrier_eV": {"r²SCAN": 2.81, "r²SCAN+rVV10": 2.8, "PBEsol": 2.53, "HSE06": 2.94, "DD-PBE0": 3.12}, "r²SCAN": {"lowest_site": {"film's_bonds_changed": {"broken": {"Si–O": 1}}, "neighbours_Å": "O 1.92, O 2.12, O 2.23, O 2.32, O 2.37", "cell's_moment_μB": 2.0, "guest's_Hirshfeld_moment_μB": 1.71, "highest_filled_level": {"over_the_film's_valence_edge_eV": 2.97, "share_on_the_guest": 0.77}, "lowest_empty_level": {"over_the_film's_valence_edge_eV": 4.41, "share_on_the_guest": 0.73}, "film's_strain_energy_eV": 7.86, "atoms_within_3.6_Å_of_the_guest_xyz": "O -1.26 0.47 1.37; O 2.09 0.09 0.38; O 0.60 -1.66 1.36; O 1.17 -1.74 -0.98; O -0.06 2.35 -0.34; Si 2.15 -1.71 0.50; O -2.45 1.50 -0.98; O -2.61 -1.76 -0.61; Si -1.38 0.36 2.95; Si -1.56 2.83 -0.83; Si 3.13 1.18 -0.24; Si 0.29 -3.00 -1.55; Si 1.11 3.26 0.43; Si 0.03 -2.22 2.78; O 1.47 1.16 -3.03"}, "highest_top": {"distance_from_the_lowest_site_Å": 1.3, "film's_bonds_changed_since_then": {"broken": {"Si–O": 1}, "made": {"Si–O": 2, "Si–Si": 1}}, "neighbours_Å": "O 2.15, O 2.17, O 2.18, O 2.24, O 2.27, O 2.36", "cell's_moment_μB": 2.0, "guest's_Hirshfeld_moment_μB": 1.66, "highest_filled_level": {"over_the_film's_valence_edge_eV": 2.43, "share_on_the_guest": 0.8}, "lowest_empty_level": {"over_the_film's_valence_edge_eV": 4.26, "share_on_the_guest": 0.59}, "film's_strain_energy_eV": 9.92, "atoms_within_3.6_Å_of_the_guest_xyz": "O -0.89 1.80 0.77; O 1.46 -0.33 1.57; O -0.82 -1.10 1.69; O 1.00 0.27 -1.99; O 1.46 1.74 -0.01; O 0.41 -2.32 -0.15; Si 1.05 -1.94 1.34; Si 0.58 2.60 1.00; Si 2.56 0.63 -1.31; Si 2.92 -0.76 0.69; O -3.03 0.71 -0.04; Si -2.31 2.15 0.06; Si 0.30 0.20 -3.49; Si -1.32 -0.72 3.19"}, "hops": [{"top_eV": 2.81, "neighbours_at_the_top_Å": "O 2.15, O 2.17, O 2.18, O 2.24, O 2.27, O 2.36", "next_site_eV": 1.46, "neighbours_there_Å": "O 1.95, O 2.07, O 2.19, O 2.28, Si 2.37", "guest_moves_Å": 2.3, "film's_largest_move_Å": 1.7, "lesser_sites_passed": 1}, {"top_eV": 1.89, "neighbours_at_the_top_Å": "O 1.90, O 2.08, O 2.32, Si 2.45", "next_site_eV": 1.13, "neighbours_there_Å": "O 1.85, O 2.10, O 2.11, Si 2.54", "guest_moves_Å": 1.9, "film's_largest_move_Å": 0.7}, {"top_eV": 1.42, "neighbours_at_the_top_Å": "O 1.86, O 2.13, Si 2.48, O 2.71, O 2.77", "next_site_eV": 1.02, "neighbours_there_Å": "O 1.89, O 2.13, O 2.16, O 2.40, Si 2.50", "guest_moves_Å": 1.8, "film's_largest_move_Å": 1.0}, {"top_eV": 2.32, "neighbours_at_the_top_Å": "O 2.07, O 2.20, O 2.28, O 2.33, Si 2.53", "next_site_eV": 1.25, "neighbours_there_Å": "O 1.96, O 2.12, O 2.29, O 2.45, Si 2.51", "guest_moves_Å": 1.2, "film's_largest_move_Å": 1.2, "lesser_sites_passed": 2}, {"top_eV": 2.63, "neighbours_at_the_top_Å": "O 2.17, O 2.25, O 2.46, O 2.47, O 2.54", "next_site_eV": 1.27, "neighbours_there_Å": "O 1.95, O 2.38, O 2.40, O 2.48, Si 2.55, O 2.79", "guest_moves_Å": 2.7, "film's_largest_move_Å": 1.1, "lesser_sites_passed": 2}, {"top_eV": 2.35, "neighbours_at_the_top_Å": "O 2.25, O 2.38, O 2.40, Si 2.52, O 2.54, O 2.65", "next_site_eV": 1.08, "neighbours_there_Å": "O 1.82, O 2.11, Si 2.59, Si 2.66", "guest_moves_Å": 2.7, "film's_largest_move_Å": 1.4, "lesser_sites_passed": 2}], "film's_bonds_changed_at_the_end": {"broken": {"Si–O": 1}, "made": {"Si–Si": 1, "Si–O": 1}}, "lasting_change_in_the_film_eV": 0.0}}, "cell 2": {"search": "12 paths that a learned potential proposed, 575 pulls (81 of them drawing together atoms of the film that had lost a bond) and 25 bands met 322 sites and 72 converged saddles, in 27,423 force calls, of which the last 3,980 gained little or nothing.", "barrier_eV": {"r²SCAN": 2.53, "r²SCAN+rVV10": 2.49, "PBEsol": 2.52, "HSE06": 2.69, "DD-PBE0": 2.7}, "r²SCAN": {"lowest_site": {"film's_bonds_changed": {"broken": {"Si–O": 1}}, "neighbours_Å": "O 1.88, O 2.23, O 2.46, Si 2.60", "cell's_moment_μB": 2.0, "guest's_Hirshfeld_moment_μB": 1.8, "highest_filled_level": {"over_the_film's_valence_edge_eV": 2.64, "share_on_the_guest": 0.84}, "lowest_empty_level": {"over_the_film's_valence_edge_eV": 4.15, "share_on_the_guest": 0.77}, "film's_strain_energy_eV": 5.44, "atoms_within_3.6_Å_of_the_guest_xyz": "O -0.24 -0.09 1.86; O 0.91 -0.17 -2.03; O 0.63 -2.25 -0.77; Si -0.77 2.44 0.46; Si 1.62 -1.66 -1.93; O -2.23 2.01 1.14; Si 0.55 0.05 3.23; Si 1.05 1.07 -3.20"}, "highest_top": {"distance_from_the_lowest_site_Å": 8.6, "film's_bonds_changed_since_then": {"made": {"Si–O": 1}}, "neighbours_Å": "O 2.06, O 2.17, O 2.28, O 2.71", "cell's_moment_μB": 2.0, "guest's_Hirshfeld_moment_μB": 2.37, "film's_strain_energy_eV": 1.9, "atoms_within_3.6_Å_of_the_guest_xyz": "O -0.21 1.87 -0.84; O -0.22 -1.97 0.88; O 0.67 0.03 2.18; O -2.02 0.33 -1.77; Si 0.11 -1.50 2.45; O -1.22 -2.17 -1.51; Si 2.08 0.91 1.88; O 1.75 2.22 1.01; Si -1.45 -2.65 0.01; Si -1.49 1.87 -1.88; Si 0.90 3.02 -0.16; Si -1.68 -1.04 -2.58; O 2.82 -1.69 0.05; O 1.81 -1.56 -2.41; O -0.40 -0.64 -3.47; O -2.84 -2.11 0.59"}, "hops": [{"top_eV": 2.35, "top_is": "a site with next to no barrier beside it", "neighbours_at_the_top_Å": "O 2.00, O 2.27, O 2.52", "next_site_eV": 0.82, "neighbours_there_Å": "O 1.83, O 1.92, O 2.12, Si 2.67", "guest_moves_Å": 3.1, "film's_largest_move_Å": 1.3, "lesser_sites_passed": 2}, {"top_eV": 1.44, "neighbours_at_the_top_Å": "O 1.82, O 2.05, O 2.24, Si 2.66", "next_site_eV": 0.18, "neighbours_there_Å": "O 1.84, O 2.16, Si 2.47", "guest_moves_Å": 0.4, "film's_largest_move_Å": 1.9}, {"top_eV": 0.45, "neighbours_at_the_top_Å": "O 1.86, O 2.55, Si 2.58", "next_site_eV": 0.25, "neighbours_there_Å": "O 1.89, O 2.35, Si 2.56, O 2.57", "guest_moves_Å": 2.0, "film's_largest_move_Å": 0.6, "lesser_sites_passed": 1}, {"top_eV": 2.05, "neighbours_at_the_top_Å": "O 2.11, O 2.18, O 2.39, O 2.41", "next_site_eV": 1.15, "neighbours_there_Å": "O 1.97, O 2.27, O 2.34, O 2.45, Si 2.60, O 2.66, Si 3.20", "guest_moves_Å": 2.9, "film's_largest_move_Å": 1.4, "lesser_sites_passed": 1}, {"top_eV": 2.53, "neighbours_at_the_top_Å": "O 2.06, O 2.17, O 2.28, O 2.71", "next_site_eV": 2.1, "neighbours_there_Å": "O 2.19, O 2.29, O 2.30", "guest_moves_Å": 3.0, "film's_largest_move_Å": 0.9, "lesser_sites_passed": 2}, {"top_eV": 2.27, "neighbours_at_the_top_Å": "O 2.25, O 2.26, O 2.59, O 2.82", "next_site_eV": 2.21, "neighbours_there_Å": "O 2.19, O 2.19, O 2.30", "guest_moves_Å": 1.6, "film's_largest_move_Å": 0.2}], "film's_bonds_changed_at_the_end": {"made": {"Si–O": 1}}, "lasting_change_in_the_film_eV": 0.0}}}, "doubts": ["Some of these results are doubtful; see the notes after them."], "notes_on_the_results": {"doubts": ["At the highest top in cell 2, in r²SCAN, r²SCAN+rVV10, PBEsol, HSE06 and DD-PBE0, an electron lies in the film, away from the guest."]}, "run_times": ["further relaxations at one charge, in r²SCAN at the searches' cutoff, in our DFT code, 2 runs (111 atoms): 190 to 209 s each on one H100.", "a stretch of the search for hops, in r²SCAN at the searches' cutoff, in our DFT code, 6 runs (111 atoms): 1,168 to 4,221 s each on one H100.", "searches for saddles and their ends with a learned potential, and not DFT, 4 runs (111 atoms): 352 to 542 s each on one shared H100.", "saddles from proposed paths, in r²SCAN at the searches' cutoff, in our DFT code, 2 runs (111 atoms): 589 to 937 s each on one H100.", "bands that could complete a lower chain, in r²SCAN at the searches' cutoff, in our DFT code, 3 runs (111 atoms): 82 to 168 s each on one H100.", "single points in r²SCAN, with the search for lower states, in our DFT code, 6 runs (110 to 111 atoms): 261 to 1,005 s each on 8 vCPUs (AMD EPYC 9755).", "single points in r²SCAN, then r²SCAN+rVV10, then PBEsol, with the search for lower states, in our DFT code, 6 runs (111 atoms): 186 to 484 s each on 8 vCPUs (AMD EPYC 9755).", "single points in HSE06, then DD-PBE0, with the search for lower states, in our DFT code, 6 runs (111 atoms): 29 to 87 s each on one H100.", "relaxations of the film with the guest taken out, in r²SCAN at the searches' cutoff, in our DFT code, 2 runs (110 atoms): 235 to 274 s each on 4 vCPUs (AMD EPYC 9755)."]}